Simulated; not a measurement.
{"formula": "C2H6N6O2", "space_group": "Cc", "property": "band gap", "method": {"name": "HSE06, without phonons or spin–orbit coupling, but for the values that name the coupling", "program": "dft", "known_error": "In our tests on crystals of molecules or rare-gas atoms, HSE06's gap was 2 to 4.6 eV narrower than our G₀W₀'s and 3.8 narrower than one measured band gap, though 0.3 above one edge of absorption."}, "notes": ["HSE06's band edges were sought on its k-mesh, at points where the ground state's bands lie at or near their edges, and where its own levels pointed to a narrower gap. So a place that symmetry doesn't fix is usually taken from those bands, and is only rough.", "Coordinates of k are in the reciprocal axes of the conventional cell."], "values": {"band_gap_eV": 4.09, "gap_type": "indirect", "valence_top_at": "zone-boundary point k = (0.5, 0.5, −0.5)", "conduction_bottom_at": "near k = (0.19, 0, −0.35)", "least_direct_gap_eV": 4.13, "least_direct_gap_at": "zone-boundary point k = (0.5, 0.5, −0.5)", "band_gap_with_spin_orbit_eV": 4.09}, "structure": {"cell": {"a": 3.649, "b": 16.912, "c": 8.975, "beta": 93}, "sites": [["C", "4a", 0, 0.0262, 0], ["C", "4a", 0.2194, 0.4045, 0.3334], ["H", "4a", 0.121, 0.0235, 0.5605], ["H", "4a", 0.139, 0.4253, 0.819], ["H", "4a", 0.1892, 0.3267, 0.7813], ["H", "4a", 0.2875, 0.299, 0.4658], ["H", "4a", 0.3112, 0.125, 0.2186], ["H", "4a", 0.3875, 0.1454, 0.4036], ["O", "4a", 0.0032, 0.2595, 0.2709], ["O", "4a", 0.2279, 0.1996, 0.5629], ["N", "4a", 0.0157, 0.0986, 0.0549], ["N", "4a", 0.0074, 0.3706, 0.8065], ["N", "4a", 0.0218, 0.388, 0.2035], ["N", "4a", 0.3236, 0.4791, 0.3647], ["N", "4a", 0.3392, 0.3574, 0.4475], ["N", "4a", 0.4209, 0.1851, 0.6815]], "relaxed_in": "r²SCAN+rVV10", "starting_structure": "a measured one from the Crystallography Open Database"}, "ground_state": {"method": "r²SCAN+rVV10", "program": "dft", "energy_above_hull_meV_per_atom": 320, "band_gap_eV": 3.21, "magnetic_order": "none"}, "notes_on_the_results": {"notes": ["Spin–orbit coupling doesn't change the gap in r²SCAN on this structure, and so is taken not to change HSE06's.", "The remaining notes are on the crystal's structure and ground state.", "Its volume ends 6% smaller than in the measured structure from which it began. The calculation leaves out thermal and zero-point expansion."]}, "run_times": {"this_property": ["HSE06 single point with band energies (32 atoms, 20 k-points, bands at 5 k-points): 22 s on 16 vCPUs (AMD EPYC).", "r²SCAN single point (32 atoms, 40 k-points): 20 s on 4 vCPUs (AMD EPYC).", "r²SCAN single point (32 atoms, 160 k-points): 9 s on 16 vCPUs (AMD EPYC).", "r²SCAN single point with band energies, 3 runs (32 atoms, 40 k-points): from 9 s (bands at 28 k-points) to 13 s (bands at 66 k-points) on 16 vCPUs (AMD EPYC), summing to 31 s.", "r²SCAN+SOC single point with band energies (32 atoms, 40 k-points, with a search for the band edges over many further k-points): 32 s on 16 vCPUs (AMD EPYC).", "Together these used 26 vCPU-minutes.", "Of these, the runs added for a study of the band edges with spin–orbit coupling (methods run: r²SCAN, r²SCAN+SOC) used 21 vCPU-minutes.", "A calculation may also rest on runs that weren't added for it."]}}